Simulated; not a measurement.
{"material": "amorphous SiO₂/largely crystalline HfO₂ with an oxide layer of 50% Li and 50% P", "family": "dipole layers between amorphous silica and largely crystalline hafnia", "design": {"dopant": "Li", "codopant": "P", "share": 50}, "added_cations_1e14_per_cm2": {"Li": 3.63, "P": 3.63}, "method": "Learned potentials made this structure. NEP89 quenched the two films, and PET-MAD relaxed them, and then, with every mass set to 25 u, melted the middle of the stack at 5000 K, held it at 3200 K for 4.5 ps, cooled it to 1400 K in 9 ps and then to 100 K, and relaxed it. r²SCAN at 500 eV (PAW, Γ point, dipole correction) then relaxed it for up to 12 steps, towards 0.12 eV/Å. Atoms tagged 0 stayed where the potentials put them, and those tagged 2 moved as one body. The undoped stacks' and crystalline oxides' values were calculated beforehand in the DFT code, with the same PAW files. A threshold shift is the vacuum step of a blank, which is the same stack with a layer of HfO₂, less this stack's. In trials with P alone, no chain of bonds joined the silica to the hafnia in 3 of 16 cells. The shift of such a cell is that of two separate faces with the oxide between them, and not of a bonded gate stack.", "check_against_measurements": "This method missed its check: for six elements, differences between mean shifts were 0.32 V off, where 0.25 was allowed and predicting no change gives 0.44. That supports a large change's direction, and not its size. The other quantities are unchecked. No measured shift was compared for Li. No measured shift was compared for P.", "limits": "There is no silicon channel, gate metal or fixed charge, and the layer was put at the interface by hand. The potentials have no explicit long-range electrostatics. PET-MAD's energies favour large dipoles more than r²SCAN's do, so it probably exaggerates differences between layers. The slab's free faces can set its gap. The melt's height is fixed by an assumed volume for each oxide, which the added thickness mostly repeats.", "note": "This is one small glass. Its step scatters from glass to glass by 0.6 to 1.2 V, depending on the layer, so only the mean of many is a prediction. A state's shares are as the DFT code divides it among the atoms, and another division would give other shares.", "zero_of_the_shifts": "The blank only adds HfO₂ to HfO₂, which should shift nothing, yet its vacuum step lies 0.26 ± 0.05 V from that of the stack with no layer, for an unknown cause. So the zero of these shifts is unsure by about that much, and those from the blank were mostly more negative than the measured ones.", "threshold_shift_of_all_cells_V": {"mean": -0.717, "standard_error": 0.1, "cells": 127, "mean_from_the_stack_with_no_layer": -0.445}, "r2SCAN": {"vacuum_step_hafnia_less_silica_eV": -0.77, "slab_gap_eV": 4.561, "highest_filled_state_shares": {"Si": 0.0, "O": 0.95, "Hf": 0.05, "P": 0.0, "Li": 0.0}, "lowest_empty_state_shares": {"Si": 0.0, "O": 0.4, "Hf": 0.6, "P": 0.0, "Li": 0.0}, "threshold_shift_V": -0.603, "largest_force_left_eV_per_angstrom": 0.127, "dopants": {"Li": {"effective_coordination_number": 3.06, "oxygen_bond_angstrom": 1.963, "share_of_its_oxygens_on_Si": 0.0, "share_of_its_oxygens_on_Hf": 0.77}, "P": {"effective_coordination_number": 3.9, "oxygen_bond_angstrom": 1.539, "share_of_its_oxygens_on_Si": 0.13, "share_of_its_oxygens_on_Hf": 0.6}}, "Si_O_Si_bridges": 47, "oxygens_on_one_Si": 2, "O_O_bonds": 0}, "structure_from_the_learned_potentials": {"cell_angstrom": [10.5, 10.5, 29.0], "elements": "Si Si Si O Si O Si O O O O Si Si Si Si O O Si O Si Si O O Si O Si O O Si O O Si O Si O Si Si O Si Si Si O O O O O O O O Si O O O O Si O O O O O O O O O O O O O O O O O O Hf Hf O O O O O O O O O Hf O O O O O O O O Hf O O O Hf O Hf O O Hf O Hf Hf Hf O O O Hf O O Hf Hf O O Hf O O Hf Hf O O O Hf Hf O O Hf Hf O Hf O O O O Hf Hf O O Hf O O P O O Li P P O Li Li O O O O O Li O P O O O", "tags": "10111100011101110101110110100110100001000111000001010100100100000101011121111211211122212221211122121122112222222211222211212111121121211212122111111111111111111111", "positions_angstrom": [[2.865, 6.266, 11.448], [4.583, 10.281, 6.21], [5.619, 5.816, 11.167], [8.963, 0.962, 9.888], [9.092, 9.441, 12.977], [8.301, 4.091, 10.172], [7.96, 3.932, 8.595], [3.571, 0.845, 5.452], [2.392, 4.998, 7.714], [0.747, 5.035, 15.983], [5.794, 6.661, 9.794], [8.422, 6.646, 12.02], [2.43, 1.911, 5.969], [2.892, 1.009, 11.428], [5.297, 2.606, 10.569], [2.757, 0.862, 9.835], [4.439, 0.126, 7.813], [1.446, 3.577, 12.259], [9.932, 1.533, 7.468], [9.174, 3.895, 11.518], [8.095, 1.259, 11.239], [4.368, 6.401, 12.01], [4.771, 2.489, 8.99], [1.309, 8.905, 11.584], [5.465, 4.184, 10.95], [3.667, 1.329, 8.614], [3.057, 6.429, 9.85], [2.744, 3.464, 5.54], [8.448, 7.494, 6.767], [8.616, 7.902, 13.026], [2.523, 9.973, 11.84], [3.612, 7.319, 6.497], [2.459, 4.747, 11.84], [7.721, 10.218, 6.028], [0.664, 5.128, 5.848], [2.115, 6.365, 8.545], [6.062, 6.389, 8.235], [8.676, 2.477, 12.158], [2.249, 4.91, 6.089], [8.604, 1.15, 8.322], [9.87, 1.815, 5.864], [1.893, 2.031, 12.171], [0.576, 8.732, 10.114], [8.999, 7.127, 10.572], [9.361, 3.34, 5.527], [0.924, 1.578, 5.399], [7.606, 2.42, 8.137], [9.434, 7.773, 8.044], [8.337, 8.736, 5.726], [10.13, 7.532, 9.476], [4.711, 6.505, 7.375], [6.649, 1.74, 10.736], [7.852, 10.403, 7.641], [3.418, 0.174, 15.436], [9.651, 4.77, 6.27], [9.295, 4.494, 7.843], [0.631, 6.304, 9.182], [6.132, 10.405, 5.683], [3.072, 6.178, 5.441], [9.123, 5.234, 12.441], [4.128, 8.732, 5.911], [7.008, 7.414, 7.46], [8.808, 6.131, 5.936], [6.715, 4.896, 8.225], [2.352, 7.602, 7.506], [0.136, 9.449, 12.555], [8.712, 0.802, 5.285], [1.865, 7.422, 12.006], [2.51, 1.845, 7.596], [8.125, 10.371, 12.074], [6.88, 6.234, 12.049], [0.234, 3.703, 11.212], [8.639, 1.649, 23.642], [3.219, 7.002, 19.523], [8.397, 10.319, 19.574], [9.651, 7.039, 18.151], [4.622, 10.332, 18.103], [8.609, 3.4, 21.687], [1.445, 3.752, 18.597], [7.168, 10.07, 17.81], [0.954, 8.635, 23.715], [2.056, 8.669, 16.525], [7.212, 5.162, 20.029], [7.266, 7.524, 15.631], [4.763, 5.137, 22.172], [8.642, 8.641, 23.651], [8.606, 10.388, 21.695], [8.658, 5.489, 16.633], [5.883, 3.39, 21.875], [3.393, 1.642, 23.654], [8.612, 6.899, 21.686], [4.523, 1.629, 20.074], [0.639, 6.893, 21.886], [3.231, 3.225, 19.458], [7.243, 1.514, 19.575], [9.764, 5.11, 19.921], [3.395, 8.632, 23.642], [7.353, 6.89, 23.268], [1.952, 1.542, 19.652], [10.019, 5.145, 22.173], [4.156, 2.697, 17.77], [9.419, 3.35, 17.845], [7.348, 3.395, 23.268], [3.36, 6.871, 21.694], [8.298, 6.798, 19.671], [3.215, 10.494, 19.567], [10.019, 8.64, 22.185], [3.354, 10.394, 21.697], [3.354, 3.381, 21.688], [3.393, 5.128, 23.648], [10.02, 1.643, 22.18], [0.952, 1.643, 23.71], [0.95, 5.143, 23.706], [7.35, 10.392, 23.276], [5.758, 8.643, 18.407], [6.89, 6.743, 17.917], [0.631, 3.393, 21.889], [2.104, 10.388, 23.285], [6.204, 8.638, 23.699], [0.632, 10.39, 21.902], [8.23, 3.42, 19.642], [7.838, 3.465, 16.314], [6.198, 5.141, 23.697], [10.146, 10.417, 18.596], [8.64, 5.149, 23.638], [0.107, 5.222, 17.962], [5.893, 1.558, 17.968], [1.925, 0.419, 17.442], [7.204, 8.558, 19.837], [2.102, 6.884, 23.278], [0.426, 8.556, 18.317], [6.47, 5.078, 15.932], [4.762, 1.642, 22.177], [2.047, 8.814, 19.525], [6.2, 1.648, 23.701], [9.748, 1.878, 20.006], [9.759, 8.536, 20.096], [4.771, 8.636, 22.175], [0.407, 1.837, 18.247], [5.878, 10.392, 21.891], [4.305, 7.286, 17.897], [2.103, 3.389, 23.276], [5.885, 6.887, 21.877], [4.081, 5.115, 19.838], [7.32, 6.274, 16.442], [1.125, 3.859, 13.826], [6.67, 1.894, 16.164], [5.824, 5.084, 18.697], [2.23, 10.131, 16.119], [9.99, 10.35, 15.682], [4.537, 8.634, 20.075], [2.872, 7.019, 16.685], [3.157, 2.081, 16.241], [9.018, 10.173, 14.46], [1.647, 6.56, 18.315], [6.834, 3.5, 18.121], [9.842, 9.048, 16.453], [1.251, 2.617, 16.03], [7.845, 9.172, 16.194], [0.957, 10.43, 15.121], [0.507, 3.696, 15.256], [9.514, 3.416, 15.049], [4.325, 1.774, 11.601], [9.631, 1.091, 16.432]]}, "structure_after_r2SCAN": {"cell_angstrom": [10.5, 10.5, 29.0], "elements": "Si Si Si O Si O Si O O O O Si Si Si Si O O Si O Si Si O O Si O Si O O Si O O Si O Si O Si Si O Si Si Si O O O O O O O O Si O O O O Si O O O O O O O O O O O O O O O O O O Hf Hf O O O O O O O O O Hf O O O O O O O O Hf O O O Hf O Hf O O Hf O Hf Hf Hf O O O Hf O O Hf Hf O O Hf O O Hf Hf O O O Hf Hf O O Hf Hf O Hf O O O O Hf Hf O O Hf O O P O O Li P P O Li Li O O O O O Li O P O O O", "tags": "10111100011101110101110110100110100001000111000001010100100100000101011121111211211122212221211122121122112222222211222211212111121121211212122111111111111111111111", "positions_angstrom": [[2.842, 6.218, 11.471], [4.583, 10.281, 6.21], [5.603, 5.775, 11.16], [8.94, 0.924, 9.89], [9.101, 9.369, 13.004], [8.274, 4.077, 10.167], [7.96, 3.932, 8.595], [3.571, 0.845, 5.452], [2.392, 4.998, 7.714], [0.706, 4.381, 16.154], [5.766, 6.641, 9.792], [8.418, 6.591, 11.998], [2.43, 1.911, 5.969], [2.873, 0.99, 11.419], [5.296, 2.57, 10.577], [2.751, 0.851, 9.823], [4.439, 0.126, 7.813], [1.365, 3.536, 12.243], [9.932, 1.533, 7.468], [9.189, 3.865, 11.48], [8.098, 1.224, 11.262], [4.353, 6.341, 12.016], [4.771, 2.489, 8.99], [1.311, 8.874, 11.584], [5.453, 4.148, 10.944], [3.667, 1.329, 8.614], [3.031, 6.384, 9.868], [2.744, 3.464, 5.54], [8.448, 7.494, 6.767], [8.593, 7.844, 13.002], [2.516, 9.95, 11.821], [3.612, 7.319, 6.497], [2.395, 4.726, 11.908], [7.721, 10.218, 6.028], [0.664, 5.128, 5.848], [2.115, 6.365, 8.545], [6.062, 6.389, 8.235], [8.691, 2.46, 12.139], [2.249, 4.91, 6.089], [8.604, 1.15, 8.322], [9.87, 1.815, 5.864], [1.874, 2.009, 12.16], [0.584, 8.698, 10.109], [8.986, 7.091, 10.55], [9.361, 3.34, 5.527], [0.924, 1.578, 5.399], [7.606, 2.42, 8.137], [9.434, 7.773, 8.044], [8.337, 8.736, 5.726], [10.126, 7.509, 9.474], [4.711, 6.505, 7.375], [6.641, 1.692, 10.765], [7.852, 10.403, 7.641], [3.422, -0.556, 15.697], [9.651, 4.77, 6.27], [9.295, 4.494, 7.843], [0.622, 6.286, 9.154], [6.132, 10.405, 5.683], [3.072, 6.178, 5.441], [9.151, 5.199, 12.403], [4.128, 8.732, 5.911], [7.008, 7.414, 7.46], [8.808, 6.131, 5.936], [6.715, 4.896, 8.225], [2.352, 7.602, 7.506], [0.13, 9.407, 12.542], [8.712, 0.802, 5.285], [1.864, 7.397, 12.018], [2.51, 1.845, 7.596], [8.154, 10.372, 12.158], [6.88, 6.171, 12.024], [0.232, 3.653, 11.097], [8.472, 0.879, 23.811], [3.09, 6.236, 19.689], [8.231, 9.503, 19.738], [9.56, 6.341, 18.268], [4.534, 9.562, 18.292], [8.442, 2.63, 21.856], [1.356, 2.937, 18.662], [7.085, 9.225, 17.954], [0.788, 7.865, 23.884], [1.968, 7.976, 16.731], [7.082, 4.426, 20.119], [7.518, 6.646, 15.655], [4.597, 4.367, 22.341], [8.476, 7.871, 23.82], [8.44, 9.618, 21.864], [8.618, 4.632, 16.967], [5.717, 2.62, 22.044], [3.227, 0.872, 23.823], [8.445, 6.129, 21.855], [4.398, 0.872, 20.238], [0.472, 6.124, 22.055], [3.132, 2.452, 19.598], [7.125, 0.73, 19.692], [9.642, 4.364, 20.072], [3.228, 7.862, 23.811], [7.186, 6.12, 23.437], [1.84, 0.787, 19.904], [9.852, 4.375, 22.342], [4.066, 1.928, 17.908], [9.326, 2.556, 18.074], [7.181, 2.625, 23.437], [3.193, 6.101, 21.863], [8.204, 6.046, 19.811], [3.11, 9.733, 19.745], [9.852, 7.87, 22.354], [3.187, 9.624, 21.866], [3.188, 2.612, 21.857], [3.226, 4.358, 23.817], [9.853, 0.873, 22.349], [0.786, 0.873, 23.879], [0.783, 4.373, 23.875], [7.184, 9.622, 23.445], [5.626, 7.858, 18.564], [6.797, 6.022, 17.937], [0.465, 2.623, 22.058], [1.937, 9.618, 23.454], [6.037, 7.868, 23.868], [0.466, 9.62, 22.071], [8.075, 2.665, 19.795], [7.86, 2.643, 16.462], [6.031, 4.371, 23.866], [9.975, 9.642, 18.767], [8.473, 4.379, 23.808], [0.005, 4.46, 18.108], [5.802, 0.792, 18.076], [1.826, -0.274, 17.643], [7.043, 7.75, 20.011], [1.936, 6.115, 23.448], [0.324, 7.839, 18.434], [6.555, 4.276, 15.963], [4.596, 0.872, 22.347], [1.914, 8.068, 19.67], [6.034, 0.878, 23.87], [9.6, 1.1, 20.225], [9.614, 7.766, 20.257], [4.604, 7.866, 22.344], [0.274, 1.062, 18.574], [5.712, 9.622, 22.06], [4.178, 6.496, 18.06], [1.936, 2.619, 23.446], [5.718, 6.117, 22.046], [3.948, 4.342, 20.006], [7.361, 5.47, 16.544], [0.802, 3.796, 13.736], [6.696, 1.067, 16.317], [5.701, 4.325, 18.786], [2.195, 9.441, 16.338], [10.007, 9.808, 15.81], [4.392, 7.862, 20.238], [2.695, 6.242, 16.853], [3.128, 1.486, 16.213], [9.077, 9.894, 14.561], [1.529, 5.795, 18.493], [6.728, 2.724, 18.231], [9.752, 8.484, 16.502], [1.484, 2.102, 15.49], [7.84, 8.327, 16.356], [0.988, 9.769, 15.283], [0.509, 3.191, 15.178], [9.52, 2.791, 15.16], [4.31, 1.741, 11.595], [9.783, 0.543, 16.634]]}, "run_times": ["melt and quench of 2 cells with the learned potential PET-MAD, 64 runs (164 atoms): 2,331 to 5,961 s each on 4 vCPUs (AMD EPYC, Intel Xeon).", "r²SCAN relaxation, 128 runs (164 atoms): 110 to 1,378 s each on 16 vCPUs (AMD EPYC, Intel Xeon).", "HSE06 single point, 4 runs (164 atoms): 411 to 694 s each on 16 vCPUs (AMD EPYC, Intel Xeon)."]}